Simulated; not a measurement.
{"formula": "Ba2Sr6Pd", "space_group": "Fm-3m", "property": "magnetic moments under pressure", "method": {"name": "r²SCAN, from cells of slightly less and more volume with the shape and atoms relaxed, at 0 K", "program": "dft", "known_error": "In our tests of r²SCAN on three strongly magnetic metals, the net moment's fall with pressure was within 12% of the measured one in two of them, but three times too small in YFe₂, and in 29 crystals whose d ln m/d ln V was 1 or more, another meta-GGA found no magnetic order in half, and typically differed by a factor of two in the rest."}, "caution": "Some of these results are doubtful; see the notes after them.", "structure": {"cell": {"a": 12.393}, "sites": [["Ba", "8c", 0.25, 0.25, 0.25], ["Sr", "24e", 0.2448, 0, 0], ["Pd", "4a", 0, 0, 0]], "relaxed_in": "r²SCAN", "starting_structure": "a calculated one from the Alexandria database"}, "values": {"log_moment_slope_with_log_volume": 2.35, "hydrostatic_bulk_modulus_GPa": 12.4}, "ground_state": {"method": "r²SCAN", "program": "dft", "energy_above_hull_meV_per_atom": 4, "magnetic_order": "ferromagnetic", "kind_of_order_is_decided_in_this_method": false}, "notes_on_the_results": {"notes": ["With 2% less and more volume (steps of 0.02 in ln V), and the shape and atoms relaxed, in the same magnetic order, the pressure changes by +0.26 and −0.24 GPa, which is a bulk modulus of 12.4 GPa.", "The integral of the spin density's size, which is 0.16 μB per atom, changes by −4.23% when squeezed and by +5.19% when stretched, so d ln m/d ln V is 2.35. The net moment changes by −0.041 and +0.042 μB per formula unit.", "Its elastic constants didn't settle whether the structure is mechanically stable, and these results are for it with its symmetry kept.", "The remaining notes are on the crystal's structure and ground state.", "The magnetic order is undecided, since no order with opposed spins was tried. DFT often gives a metal weak moments that the real one lacks, so this one's may not be real."]}, "run_times": {"this_property": ["r²SCAN relaxation in a fixed cell, 3 runs (9 atoms, 6×6×6 k-mesh, spin-polarised): from 19 s (2 steps) to 29 s (3 steps) on 16 vCPUs (AMD EPYC), summing to 71 s."]}}